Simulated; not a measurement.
{"formula": "CaLa2Mg", "space_group": "P4/mmm", "property": "orbital make-up of the electronic states", "method": {"name": "r²SCAN, with Löwdin's projections of the states", "program": "our DFT code", "known_error": "In our tests on 61 crystals, our DFT code and VASP agreed within 0.05 eV on a centre and 1 point on a share nine times in ten, but another choice of orbitals often changes a share by 10 to 60% of itself, and typically moves a centre by 0.1 eV, or by 0.3 for an early metal's d and 0.7 for a metal's p."}, "notes": ["Our DFT code projects the states on free atoms' orbitals, made orthogonal by Löwdin's method, and our own script averages over energy, so counts and shares are approximate.", "A shell's centre is the mean energy of the middle 80% of its filled states, over all its element's atoms, and its marks are the means around their 10% and 90% points. Its count includes its share of the bonds, so a formally empty shell has one too.", "Energies are from the Fermi level, and states are counted down to −12 eV, or −17 for La 5d. A shell may have gaps between its marks, so its centre is a mean and needn't be a level. Weight in a distant band can pull a mark far out, and the centre too.", "Densities of states are of both spins, and are converged to about 5%, except beside narrow peaks and in dips. Those at the Fermi level are averaged over about 0.1 eV, so beside a steep edge they take in its tail.", "The rest of the states lies in shells that aren't named, such as most elements' outer s, or in no orbital, as between the atoms. Most metals' empty p shells aren't projected on, so their neighbours' counts and shares take in part of that weight.", "The empty d shell of Ca is projected on for the shares, and not for the counts.", "The d shells of Ca and La are wide enough to take in part of the neighbours' states, so their weight in the filled states and at the Fermi level can be too high.", "The f shell of La is empty in the free atom, so its count is mixed in from other states, and its weight in the filled states and at the Fermi level depends much on the projection."], "caution": "The crystal's structure or ground state is in some doubt; see the notes after the results.", "values": {"filled_shells": {"La 5d": {"electrons_per_atom": 2.7, "centre_eV": -0.92, "lower_mark_eV": -2.3, "upper_mark_eV": -0.2}, "La 4f": {"electrons_per_atom": 0.1, "centre_eV": -0.57, "lower_mark_eV": -1.5, "upper_mark_eV": -0.1}}, "states_at_the_fermi_level_per_eV_per_atom": 0.96, "mean_states_per_eV_per_atom_in_ranges_from_the_fermi_level": {"−1.5 to 0 eV": 1.06, "−0.3 to 0 eV": 0.87, "0 to 0.3 eV": 1.08, "0 to 1.5 eV": 1.55}, "shares_at_the_fermi_level_percent": {"La 5d": 64, "Ca 3d": 14, "La 4f": 6, "the rest": 16}, "states_at_the_fermi_level_per_eV_per_atom_of_its_element": {"Ca 3d": 0.54, "La 5d": 1.23, "La 4f": 0.11}}, "structure": {"cell": {"a": 4.047, "c": 8.833}, "sites": [["Ca", "1a", 0, 0, 0], ["La", "2h", 0.5, 0.5, 0.2889], ["Mg", "1b", 0, 0, 0.5]], "relaxed_in": "r²SCAN", "starting_structure": "a calculated one from the Alexandria database"}, "ground_state": {"method": "r²SCAN", "program": "our DFT code", "energy_above_hull_meV_per_atom": 46, "magnetic_order": "antiferromagnetic"}, "notes_on_the_results": {"notes": ["Within 1.5 eV of the Fermi level the density of states, per eV and atom and averaged over about 0.1 eV, is highest (3.49) at the upper end of that range. Within 1.5 eV of the Fermi level it is lowest (0.64) at the lower end of that range.", "The remaining notes are on the crystal's structure and ground state.", "Only some starts reach its moments, and DFT often gives such a metal moments that the real one lacks, so this one's may not be real."]}, "run_times": {"this_property": ["Our DFT code, r²SCAN single point with density of states, 4 runs (8 atoms, 225 k-points, 1,296-point k-mesh for the density of states, spin-polarised): 26 s to 2.8 min each on 16 vCPUs, summing to 5.2 min.", "Of these, the runs added for the analysis of the shells (methods run: r²SCAN) used 24 vCPU-minutes.", "Of these, the runs added for the analysis of the Fermi level (methods run: r²SCAN) used 59 vCPU-minutes.", "A calculation may also rest on runs that weren't added for it."]}}